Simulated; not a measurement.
{"formula": "C6H18Cl4P2Re", "space_group": "P2_1/c", "property": "effective masses", "method": {"name": "r²SCAN+rVV10 without spin–orbit coupling or phonons, as the bare bands' conductivity masses, averaged over each edge's carriers at 300 K", "program": "The DFT code and BoltzTraP2 26.3.1"}, "notes": ["A carrier's mass is the harmonic mean over directions.", "The distance to the next band is the least at one k-point, among the states within 0.1 eV of the edge.", "A density-of-states mass is that of one band with both spins which would hold as many carriers.", "Spin–orbit coupling on its heavy atoms can change the masses markedly.", "The moments are held in their order, which a real crystal may have lost at 300 K. Another order, even of nearly the same energy, can halve or double a heavy mass.", "Values are capped at 50 mₑ. A heavier mass is only rough, and the interpolation's noise can make it far too light.", "Coordinates of k are in the reciprocal axes of the conventional cell.", "The remaining notes are on the crystal's structure and ground state.", "Without a U, the gap in r²SCAN+rVV10 of a compound with moments on an open d shell can be several times too narrow.", "With spin–orbit coupling a gap in r²SCAN+rVV10 is usually too narrow, so it needn't be nearer the real one than the gap without.", "The magnetic orders were compared without spin–orbit coupling, which is strong on Re, and can change which is lowest.", "r²SCAN+rVV10 can choose the wrong magnetic order, or give one to a crystal that really has none."], "caution": "Some of these results are doubtful; see the notes after them.", "structure": {"cell": {"a": 6.497, "b": 8.425, "c": 13.117, "beta": 100.37}, "sites": [["Re", "2a", 0, 0, 0], ["C", "4e", 0.0027, 0.1284, 0.6344], ["C", "4e", 0.325, 0.1601, 0.2323], ["C", "4e", 0.3697, 0.1721, 0.5448], ["P", "4e", 0.1838, 0.2211, 0.1067], ["H", "4e", 0.095, 0.5922, 0.9384], ["H", "4e", 0.096, 0.6777, 0.8145], ["H", "4e", 0.089, 0.0267, 0.672], ["H", "4e", 0.2139, 0.1056, 0.2749], ["H", "4e", 0.2913, 0.1344, 0.4681], ["H", "4e", 0.3984, 0.2619, 0.2757], ["H", "4e", 0.4275, 0.0681, 0.5911], ["H", "4e", 0.4434, 0.073, 0.2217], ["H", "4e", 0.4992, 0.2499, 0.5357], ["Cl", "4e", 0.1855, 0.6951, 0.6072], ["Cl", "4e", 0.2514, 0.5044, 0.393]], "relaxed_in": "r²SCAN+rVV10", "starting_structure": "a measured one from the Crystallography Open Database"}, "values": {"electron_mass_mₑ": 28, "electron_masses_by_direction_mₑ": {"along b": 21, "at 22° from [101]": 22, "at 16° from [10−1]": "over 50"}, "electron_density_of_states_mass_mₑ": 14, "effective_density_of_conduction_states_at_300_K_per_cm3": 1.3e+21, "conduction_bottom_at": "zone-boundary point k = (0.5, 0, 0)", "distance_to_the_next_conduction_band_of_its_spin_eV": 0.0, "distance_to_the_conduction_bottom_of_the_other_spin_eV": 1.99, "hole_mass_mₑ": 25, "hole_masses_by_direction_mₑ": {"at 5° from a": 9.9, "across that direction": "over 50"}, "hole_density_of_states_mass_mₑ": 8.8, "effective_density_of_valence_states_at_300_K_per_cm3": 6.6e+20, "valence_top_at": "zone-boundary point k = (0.5, 0, 0)", "distance_to_the_next_valence_band_of_its_spin_eV": 0.0, "distance_to_the_valence_top_of_the_other_spin_eV": 0.76}, "ground_state": {"method": "r²SCAN+rVV10", "program": "dft", "energy_above_hull_meV_per_atom": 3, "magnetic_order": "ferromagnetic", "kind_of_order_is_decided_in_this_method": false}, "notes_on_the_results": {"notes": ["Electrons, whose edge lies at the zone-boundary point k = (0.5, 0, 0): 21.3 mₑ along b, 21.8 at 22° from [101] and 68 at 16° from [10−1], with a harmonic mean of 27.9. Their density-of-states mass, that of one band with both spins which would hold as many carriers as all their valleys do, is 14.0 mₑ. At the edge's own wavevector, the next band of its spin lies 0.05 eV higher. Among the states within 0.1 eV of the edge, that vertical distance falls to zero. The other spin's edge lies about 1.99 eV higher.", "Holes, whose edge lies at the zone-boundary point k = (0.5, 0, 0): 9.89 mₑ at 5° from a and 110 across that direction, with a harmonic mean of 25.2. Their density-of-states mass, that of one band with both spins which would hold as many carriers as all their valleys do, is 8.82 mₑ. At the edge's own wavevector, the next band of its spin lies 0.03 eV lower. Among the states within 0.1 eV of the edge, that vertical distance falls to zero. The other spin's edge lies about 0.76 eV lower.", "The gap of these bands, 1.51 eV, is well under HSE06's, 2.58, so their edges may be other states than the real ones, or have other shapes.", "A check of the slopes at some points suggests that the interpolation makes the electrons about 8% too heavy.", "The remaining notes are on the crystal's structure and ground state.", "The magnetic order is undecided, since the lowest states are too close to rank with confidence.", "The gap depends on the order: in r²SCAN+rVV10 and on the same k-points, another state, with opposed spins and no net moment, has a gap that is 0.06 eV wider."], "on_the_method": {"known_error": "We have no test on magnets or on crystals of molecules or on bands as narrow as its electrons' and holes', whose masses depend strongly on the functional, and whose real carriers often hop as small polarons."}}, "run_times": {"this_property": ["r²SCAN+rVV10 single point with band energies, 5 runs (62 atoms, 72 k-points, spin-polarised): from 37 s (bands at 26 k-points) to 3.1 min (bands at 320 k-points) on 16 vCPUs, summing to 7.4 min.", "BoltzTraP2, band interpolation and Boltzmann transport (62 atoms, 10 bands, 141 irreducible k-points): 3 s on 4 vCPUs (AMD EPYC).", "Together these used 2.0 vCPU-hours."]}}